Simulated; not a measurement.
{"formula": "SmPtP", "space_group": "P-6m2", "property": "Bader charges", "method": {"name": "r²SCAN, with Bader's analysis of the density", "program": "our DFT code", "known_error": "In our tests on ten compounds of lanthanides with 4f in the core, our DFT code's charge on the lanthanide was 0.03 to 0.08 e higher than VASP's, and no other element's differed by more."}, "notes": ["A Bader charge is not an oxidation state: in a salt it's usually smaller, and in an alloy it also counts how the atoms share the space.", "Our own script averages the atoms' charges, and gives any maximum of the density on a bond between two like atoms of a non-metal or metalloid to those atoms.", "Electrons between the atoms, as in an electride, count as an atom's unless the density has a maximum there.", "The values leave out spin–orbit coupling.", "The remaining notes are on the crystal's structure and ground state.", "Sm is calculated as trivalent, with its 4f electrons held in the core, so their moment and levels are left out. Its PAW file is pslibrary's, regenerated with an added f projector that was set by agreement with VASP.", "The ground state's values with spin–orbit coupling are our DFT code's without it, plus the changes that VASP finds in r²SCAN, since our DFT code can't add it with our PAW files that hold 4f electrons in the core."], "structure": {"cell": {"a": 4.141, "c": 3.998}, "sites": [["Sm", "1a", 0, 0, 0], ["Pt", "1d", "1/3", "2/3", 0.5], ["P", "1f", "2/3", "1/3", 0.5]], "relaxed_in": "r²SCAN", "starting_structure": "a calculated one from the Materials Project"}, "values": {"mean_charges_e": {"Sm": 1.75, "Pt": -1.06, "P": -0.69}, "mean_basin_volumes_Å3": {"Sm": 17.3, "Pt": 23.0, "P": 19.1}}, "ground_state": {"method": "r²SCAN", "program": "our DFT code", "energy_above_hull_meV_per_atom": 0, "magnetic_order_without_4f_moments": "none"}, "run_times": {"this_property": ["Our DFT code, r²SCAN single point with Bader charges (3 atoms, 4,352 k-points): 45 s on 4 vCPUs (Intel Xeon)."]}}